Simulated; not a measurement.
{"formula": "B6P", "space_group": "R-3m", "property": "the band gap in the modified Becke–Johnson potential, a semilocal stand-in for a hybrid", "method": {"name": "the mBJ potential, starting from the crystal as relaxed in r²SCAN", "program": "VASP 6.6.1", "run_in": "mBJ", "in_general": "Tran and Blaha's potential (2009) is made for gaps. It is self-consistent on the ground state's structure and magnetic order, without spin–orbit coupling. In our tests against measured gaps, it erred by 0.2 eV without bias for 29 common s–p semiconductors, where r²SCAN was 0.55 too low. mBJ averaged 0.7 too low for wide-gap insulators, 0.4 for empty d shells and 1.3 for copper(I). Open d shells can be far off. VASP gives the potential and its levels, and our own scripts find the band edges.", "caveats": ["The authors of mBJ fitted its two parameters to the measured band gaps of 23 solids, and this crystal may have been among them."]}, "structure": {"cell": {"a": 5.98, "c": 11.829}, "sites": [["B", "18h", 0.1046, 0.8954, 0.3826], ["B", "18h", 0.1555, 0.8445, 0.5284], ["P", "6c", 0, 0, 0.0949]], "relaxed_in": "r²SCAN", "starting_structure": "a calculated one from the Materials Project"}, "values": {"band_gap_in_mBJ_in_eV": 2.69, "excess_of_the_least_direct_gap_over_the_band_gap_in_mBJ_in_eV": 0.37}, "notes_on_the_results": {"notes": ["Band gap in mBJ, by VASP, on the structure that r²SCAN gave: 2.69 eV, indirect, from the zone-boundary point k = (0, 0, 1.5) to the zone-boundary point k = (0.5, 0, 0.5). The least direct gap is 3.06 eV, at the zone-boundary point k = (0.5, 0, 0.5). Here k is in the reciprocal axes of the conventional cell.", "The potential's strength c, which follows from the cell's mean of |∇ρ|/ρ, is 1.14. Becke and Johnson's own potential has c = 1.", "Band gap in r²SCAN itself, by our DFT code in the ground state: 2.67 eV, indirect, from the zone-boundary point k = (0, 0, 1.5) to the zone-boundary point k = (0.5, 0, 0.5)."]}, "run_times": {"this_calculation": ["VASP, mBJ ground state and band-edge search (14 atoms, 80 k-points): 73 s on 16 vCPUs (AMD EPYC)."]}}